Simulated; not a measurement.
{"formula": "Y2Ir3CuSi4", "space_group": "P-4m2", "property": "plasma frequency and Fermi velocity", "method": {"name": "r²SCAN", "program": "The DFT code and BoltzTraP2 26.3.1", "known_error": "In our tests on 28 metals, its plasma frequencies missed the measured ones by 13% in the median and were mostly too high, most of all in the magnets Fe and FeSn, at 1.7 and 2.6 times the measured."}, "notes": ["BoltzTraP2 interpolated the bands from 765 irreducible k-points. The sums over the Fermi surface are at 300 K, without spin–orbit coupling. The plasma frequency is Drude's, unscreened. All electrons are taken to have one mean free path λ, which isn't calculated. Correlations that make electrons heavier are left out."], "values": {"plasma_frequency_eV": 4.38, "rms_fermi_velocity_1e5_m_per_s": 5.28, "resistivity_times_mean_free_path_1e-16_ohm_m2": 14.4, "lowest_plasma_frequency_eV": 2.59, "highest_plasma_frequency_eV": 5.04, "resistivity_times_mean_free_path_along_best_axis_1e-16_ohm_m2": 10.9, "resistivity_times_mean_free_path_along_worst_axis_1e-16_ohm_m2": 40.7}, "structure": {"cell": {"a": 4.087, "c": 9.879}, "sites": [["Y", "2g", 0, 0.5, 0.253], ["Ir", "1a", 0, 0, 0], ["Ir", "2g", 0, 0.5, 0.6286], ["Cu", "1b", 0.5, 0.5, 0], ["Si", "1c", 0.5, 0.5, 0.5], ["Si", "1d", 0, 0, 0.5], ["Si", "2g", 0, 0.5, 0.868]], "relaxed_in": "r²SCAN", "starting_structure": "a calculated one from the Alexandria database"}, "ground_state": {"method": "r²SCAN", "program": "dft", "energy_above_hull_meV_per_atom": 68, "magnetic_order": "none"}, "notes_on_the_results": {"notes": ["The plasma frequency is 5.04 eV in the ab plane and 2.59 along c, with a root mean square of 4.38. On their own k-mesh, these sums have 0.43 states per eV and atom at the Fermi level.", "The resistivity times λ is 10.9 × 10⁻¹⁶ Ω m² in the ab plane and 40.7 along c, with a harmonic mean of 14.4."]}, "run_times": {"this_property": ["r²SCAN single point with band energies (10 atoms, 256 k-points, bands at 56 k-points): 27 s on 4 vCPUs (AMD EPYC).", "r²SCAN single point with band energies, 6 runs (10 atoms, 256 k-points): from 12 s (bands at 135 k-points) to 22 s (bands at 765 k-points) on 16 vCPUs (AMD EPYC), summing to 1.7 min.", "BoltzTraP2, band interpolation and Boltzmann transport, 4 runs (10 atoms): from 6 s (8 bands, 315 irreducible k-points) to 8 s (8 bands, 765 irreducible k-points) on 4 vCPUs (AMD EPYC), summing to 28 s.", "Together these used 31 vCPU-minutes."]}}